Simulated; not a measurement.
{"series": "Hf0.75Zr0.25O2 with 2n Sc on cation sites and n anion vacancies, in a cell of 32 formula units, stress-free", "what_changes": "the number n", "about": "These values are gathered from the members' own records, and the series may have further members that aren't given here. A pair of members is compared in the methods that have both. The methods disagree on it if two put it in opposite orders, each by more than any stated margin, and it's otherwise too close to tell if one is within that margin. Signs are counted likewise. A percentage is null where the mean size is within the margin. Agreement between methods doesn't show that they're right.", "quantities": [{"quantity": "the monoclinic (P2₁/c) phase's energy over the polar phase's, in meV per formula unit", "methods_and_checks": ["DFT, from structures that the learned potential PET-MAD proposed. Each semilocal functional has its own relaxations, and any other method is a single point on those of r²SCAN+rVV10. The nearest checks against measurements follow, for r²SCAN+rVV10. The tetragonal phase's energy over the monoclinic's at 0 K, against the heats of that change in hot HfO2 and ZrO2: 28% too high on 2 values (mark 30%); the change is 98% off. This missed our marks. Whether the dopants with which one lab found a high remanent polarisation (Y, La, Sr, Ba, Nd, Sm and Er) favour polar over monoclinic HfO2, at 6.25%, more than those with a low one (Al, Ga, In, Mg, Co and Ni): 42 of 42 pairs go the right way. This met our marks. The order within either group wasn't tested. Which way HfO2's phases move with more Y, Sr, Ba, Mg or Ce, against experiment: 5 of 6 go the right way. This met our marks. The wrong one is Mg's."], "members": [{"member": "n = 0 (Hf24Zr8O64)", "r²SCAN+rVV10": -41.5, "r²SCAN": -58.7, "PBEsol": -58.6, "LDA": -46.8, "HSE06": -67.5}, {"member": "n = 1 (Hf23Zr7Sc2O63)", "r²SCAN+rVV10": -41.9, "r²SCAN": -58.3, "PBEsol": -58.0, "LDA": -46.1, "HSE06": -68.4}, {"member": "n = 2 (Hf21Zr7Sc4O62)", "r²SCAN": -54.3, "PBEsol": -52.5, "LDA": -38.7, "HSE06": -62.9}]}, {"quantity": "the tetragonal (P4₂/nmc) phase's energy over the polar phase's, in meV per formula unit", "methods_and_checks": ["DFT, from structures that the learned potential PET-MAD proposed. Each semilocal functional has its own relaxations, and any other method is a single point on those of r²SCAN+rVV10. The nearest checks against measurements follow, for r²SCAN+rVV10. The tetragonal phase's energy over the monoclinic's at 0 K, against the heats of that change in hot HfO2 and ZrO2: 28% too high on 2 values (mark 30%); the change is 98% off. This missed our marks. Whether the dopants with which one lab found a high remanent polarisation (Y, La, Sr, Ba, Nd, Sm and Er) favour polar over monoclinic HfO2, at 6.25%, more than those with a low one (Al, Ga, In, Mg, Co and Ni): 42 of 42 pairs go the right way. This met our marks. The order within either group wasn't tested. Which way HfO2's phases move with more Y, Sr, Ba, Mg or Ce, against experiment: 5 of 6 go the right way. This met our marks. The wrong one is Mg's."], "members": [{"member": "n = 0 (Hf24Zr8O64)", "r²SCAN+rVV10": 67.5, "r²SCAN": 69.4, "PBEsol": 62.8, "LDA": 53.7, "HSE06": 65.6}, {"member": "n = 1 (Hf23Zr7Sc2O63)", "r²SCAN+rVV10": 45.4, "r²SCAN": 49.7, "PBEsol": 42.8, "LDA": 30.3, "HSE06": 46.3}, {"member": "n = 2 (Hf21Zr7Sc4O62)", "r²SCAN": 17.1, "PBEsol": 10.9, "LDA": -2.1, "HSE06": 14.7}]}, {"quantity": "the polar phase's gap, in eV", "methods_and_checks": ["DFT, from structures that the learned potential PET-MAD proposed. Each semilocal functional has its own relaxations, and any other method is a single point on those of r²SCAN+rVV10. The gap counts a defect's level. The nearest checks against measurements follow. The HSE06 gap, against a film of Hf0.5Zr0.5O2: 6% too high on 1 value (mark 10%). This met our marks."], "members": [{"member": "n = 0 (Hf24Zr8O64)", "r²SCAN+rVV10": 4.68, "r²SCAN": 4.67, "PBEsol": 4.12, "LDA": 4.14, "HSE06": 5.82}, {"member": "n = 1 (Hf23Zr7Sc2O63)", "r²SCAN+rVV10": 3.92, "r²SCAN": 4.01, "PBEsol": 3.54, "LDA": 3.49, "HSE06": 5.09}, {"member": "n = 2 (Hf21Zr7Sc4O62)", "r²SCAN+rVV10": 4.24, "r²SCAN": 4.29, "PBEsol": 3.79, "LDA": 3.73, "HSE06": 5.4}], "agreement": {"margin": 0.03, "all methods": {"on_each_member's_sign": {"agree": 3, "disagree": 0}, "on_each_pair's_order": {"agree": 3, "disagree": 0}}, "r²SCAN against r²SCAN+rVV10": {"on_each_member's_sign": {"agree": 3, "disagree": 0}, "on_each_pair's_order": {"agree": 3, "disagree": 0}, "mean_difference": 0.0433, "mean_absolute_difference_as_percent_of_the_mean_size": 1.2, "mean_absolute_difference_in_changes_between_members_as_percent_of_their_mean_size": 13.2}, "PBEsol against r²SCAN+rVV10": {"on_each_member's_sign": {"agree": 3, "disagree": 0}, "on_each_pair's_order": {"agree": 3, "disagree": 0}, "mean_difference": -0.463, "mean_absolute_difference_as_percent_of_the_mean_size": 10.8, "mean_absolute_difference_in_changes_between_members_as_percent_of_their_mean_size": 23.7}, "LDA against r²SCAN+rVV10": {"on_each_member's_sign": {"agree": 3, "disagree": 0}, "on_each_pair's_order": {"agree": 3, "disagree": 0}, "mean_difference": -0.493, "mean_absolute_difference_as_percent_of_the_mean_size": 11.5, "mean_absolute_difference_in_changes_between_members_as_percent_of_their_mean_size": 14.5}, "HSE06 against r²SCAN+rVV10": {"on_each_member's_sign": {"agree": 3, "disagree": 0}, "on_each_pair's_order": {"agree": 3, "disagree": 0}, "mean_difference": 1.16, "mean_absolute_difference_as_percent_of_the_mean_size": 27.0, "mean_absolute_difference_in_changes_between_members_as_percent_of_their_mean_size": 3.9}}}, {"quantity": "the barrier to uniform reversal by the tetragonal structure, in meV per formula unit", "methods_and_checks": ["DFT, from structures that the learned potential PET-MAD proposed. Each semilocal functional has its own relaxations, and any other method is a single point on those of r²SCAN+rVV10. A barrier is its top over the starting state, so it leaves out the larger climb from any lower structure on the way. Barriers have no measured values. The nearest checks against measurements follow, for r²SCAN+rVV10. The steepest slope of a uniform reversal's energy against its polarisation, on the route where it's least, against the coercive fields along c of (111) HfO2 films with Ce, Y or Zr: 7.7 times as large on 5 values (mark 50%). This missed our marks. Films switch by nuclei and moving walls."], "members": [{"member": "n = 0 (Hf24Zr8O64)", "r²SCAN+rVV10": 73.4, "r²SCAN": 72.5, "PBEsol": 69.1, "LDA": 67.3, "HSE06": 69.7}, {"member": "n = 1 (Hf23Zr7Sc2O63)", "r²SCAN+rVV10": 56.3, "r²SCAN": 57.6, "PBEsol": 53.4, "LDA": 49.8, "HSE06": 53.9}, {"member": "n = 2 (Hf21Zr7Sc4O62)", "r²SCAN+rVV10": 27.6, "r²SCAN": 29.7, "PBEsol": 25.8, "LDA": 22.4, "HSE06": 27.7}], "agreement": {"margin": 2.0, "all methods": {"on_each_member's_sign": {"agree": 3, "disagree": 0}, "on_each_pair's_order": {"agree": 3, "disagree": 0}}, "r²SCAN against r²SCAN+rVV10": {"on_each_member's_sign": {"agree": 3, "disagree": 0}, "on_each_pair's_order": {"agree": 3, "disagree": 0}, "mean_difference": 0.833, "mean_absolute_difference_as_percent_of_the_mean_size": 2.7, "mean_absolute_difference_in_changes_between_members_as_percent_of_their_mean_size": 6.6}, "PBEsol against r²SCAN+rVV10": {"on_each_member's_sign": {"agree": 3, "disagree": 0}, "on_each_pair's_order": {"agree": 3, "disagree": 0}, "mean_difference": -3.0, "mean_absolute_difference_as_percent_of_the_mean_size": 5.7, "mean_absolute_difference_in_changes_between_members_as_percent_of_their_mean_size": 5.5}, "LDA against r²SCAN+rVV10": {"on_each_member's_sign": {"agree": 3, "disagree": 0}, "on_each_pair's_order": {"agree": 3, "disagree": 0}, "mean_difference": -5.93, "mean_absolute_difference_as_percent_of_the_mean_size": 11.3, "mean_absolute_difference_in_changes_between_members_as_percent_of_their_mean_size": 2.8}, "HSE06 against r²SCAN+rVV10": {"on_each_member's_sign": {"agree": 3, "disagree": 0}, "on_each_pair's_order": {"agree": 3, "disagree": 0}, "mean_difference": -2.0, "mean_absolute_difference_as_percent_of_the_mean_size": 3.9, "mean_absolute_difference_in_changes_between_members_as_percent_of_their_mean_size": 8.3}}}, {"quantity": "the barrier to uniform reversal across the cation planes, in meV per formula unit", "methods_and_checks": ["DFT, from structures that the learned potential PET-MAD proposed. Each semilocal functional has its own relaxations, and any other method is a single point on those of r²SCAN+rVV10. A barrier is its top over the starting state, so it leaves out the larger climb from any lower structure on the way. Barriers have no measured values. The nearest checks against measurements follow, for r²SCAN+rVV10. The steepest slope of a uniform reversal's energy against its polarisation, on the route where it's least, against the coercive fields along c of (111) HfO2 films with Ce, Y or Zr: 7.7 times as large on 5 values (mark 50%). This missed our marks. Films switch by nuclei and moving walls."], "members": [{"member": "n = 0 (Hf24Zr8O64)", "r²SCAN+rVV10": 157.8, "r²SCAN": 171.6, "PBEsol": 161.3, "LDA": 157.1, "HSE06": 190.7}, {"member": "n = 1 (Hf23Zr7Sc2O63)", "r²SCAN+rVV10": 158.4, "r²SCAN": 169.4, "PBEsol": 158.6, "LDA": 156.2, "HSE06": 186.4}, {"member": "n = 2 (Hf21Zr7Sc4O62)", "r²SCAN+rVV10": 185.9, "r²SCAN": 192.8, "PBEsol": 182.3, "LDA": 186.1, "HSE06": 209.3}], "agreement": {"margin": 2.0, "all methods": {"on_each_member's_sign": {"agree": 3, "disagree": 0}, "on_each_pair's_order": {"agree": 2, "disagree": 0, "too_close_to_tell": 1}}, "r²SCAN against r²SCAN+rVV10": {"on_each_member's_sign": {"agree": 3, "disagree": 0}, "on_each_pair's_order": {"agree": 2, "disagree": 0, "too_close_to_tell": 1}, "mean_difference": 10.6, "mean_absolute_difference_as_percent_of_the_mean_size": 6.3, "mean_absolute_difference_in_changes_between_members_as_percent_of_their_mean_size": 24.6}, "PBEsol against r²SCAN+rVV10": {"on_each_member's_sign": {"agree": 3, "disagree": 0}, "on_each_pair's_order": {"agree": 2, "disagree": 0, "too_close_to_tell": 1}, "mean_difference": 0.0333, "mean_absolute_difference_as_percent_of_the_mean_size": 1.5, "mean_absolute_difference_in_changes_between_members_as_percent_of_their_mean_size": 25.3}, "LDA against r²SCAN+rVV10": {"on_each_member's_sign": {"agree": 3, "disagree": 0}, "on_each_pair's_order": {"agree": 2, "disagree": 0, "too_close_to_tell": 1}, "mean_difference": -0.9, "mean_absolute_difference_as_percent_of_the_mean_size": 0.6, "mean_absolute_difference_in_changes_between_members_as_percent_of_their_mean_size": 8.5}, "HSE06 against r²SCAN+rVV10": {"on_each_member's_sign": {"agree": 3, "disagree": 0}, "on_each_pair's_order": {"agree": 2, "disagree": 0, "too_close_to_tell": 1}, "mean_difference": 28.1, "mean_absolute_difference_as_percent_of_the_mean_size": 16.8, "mean_absolute_difference_in_changes_between_members_as_percent_of_their_mean_size": 33.8}}}, {"quantity": "the barrier on the lowest free path found, in meV per formula unit", "methods_and_checks": ["DFT, from structures that the learned potential PET-MAD proposed. Each semilocal functional has its own relaxations, and any other method is a single point on those of r²SCAN+rVV10. A barrier is its top over the starting state, so it leaves out the larger climb from any lower structure on the way. On a free path the rows of atoms needn't reverse in step, so its barrier depends on the cell's size. The main method is r²SCAN+rVV10. The other methods have only the saddle that is highest in the main one. Barriers have no measured values. The nearest checks against measurements follow, for r²SCAN+rVV10. The steepest slope of a uniform reversal's energy against its polarisation, on the route where it's least, against the coercive fields along c of (111) HfO2 films with Ce, Y or Zr: 7.7 times as large on 5 values (mark 50%). This missed our marks. Films switch by nuclei and moving walls."], "members": [{"member": "n = 0 (Hf24Zr8O64)", "r²SCAN+rVV10": 58.7, "r²SCAN": 63.3, "PBEsol": 58.1, "LDA": 57.7}, {"member": "n = 1 (Hf23Zr7Sc2O63)", "r²SCAN+rVV10": 50.3, "r²SCAN": 54.6, "PBEsol": 49.4, "LDA": 48.4}, {"member": "n = 2 (Hf21Zr7Sc4O62)", "r²SCAN+rVV10": 24.0, "r²SCAN": 25.2, "PBEsol": 22.0, "LDA": 18.4, "HSE06": 24.0}]}, {"quantity": "the polarisation that reverses by the tetragonal structure, in μC/cm²", "methods_and_checks": ["DFT, from structures that the learned potential PET-MAD proposed. Each semilocal functional has its own relaxations, and any other method is a single point on those of r²SCAN+rVV10. The nearest checks against measurements follow, for r²SCAN+rVV10. The polarisation by the tetragonal route, against spontaneous ones inferred from Y-doped HfO2 films: 12% off on 3 values (mark 20%). This met our marks. That polarisation, against √3 times the remanent one of (111) HfO2 films with Ce, Y or Zr: 2.1 times as large on 5 values (mark 20%); the changes are 46% off; 2 of 2 go the right way. This missed our marks. A remanent value counts only the part of a film that is polar and switches."], "members": [{"member": "n = 0 (Hf24Zr8O64)", "r²SCAN+rVV10": 53.8, "r²SCAN": 52.1, "PBEsol": 54.4, "LDA": 56.7}, {"member": "n = 1 (Hf23Zr7Sc2O63)", "r²SCAN+rVV10": 50.3, "r²SCAN": 48.7, "PBEsol": 50.9, "LDA": 52.9}, {"member": "n = 2 (Hf21Zr7Sc4O62)", "r²SCAN+rVV10": 42.3, "r²SCAN": 41.2, "PBEsol": 42.9, "LDA": 42.2}], "agreement": {"margin": 0.3, "all methods": {"on_each_member's_sign": {"agree": 3, "disagree": 0}, "on_each_pair's_order": {"agree": 3, "disagree": 0}}, "r²SCAN against r²SCAN+rVV10": {"on_each_member's_sign": {"agree": 3, "disagree": 0}, "on_each_pair's_order": {"agree": 3, "disagree": 0}, "mean_difference": -1.47, "mean_absolute_difference_as_percent_of_the_mean_size": 3.0, "mean_absolute_difference_in_changes_between_members_as_percent_of_their_mean_size": 5.2}, "PBEsol against r²SCAN+rVV10": {"on_each_member's_sign": {"agree": 3, "disagree": 0}, "on_each_pair's_order": {"agree": 3, "disagree": 0}, "mean_difference": 0.6, "mean_absolute_difference_as_percent_of_the_mean_size": 1.2, "mean_absolute_difference_in_changes_between_members_as_percent_of_their_mean_size": 0.0}, "LDA against r²SCAN+rVV10": {"on_each_member's_sign": {"agree": 3, "disagree": 0}, "on_each_pair's_order": {"agree": 3, "disagree": 0}, "mean_difference": 1.8, "mean_absolute_difference_as_percent_of_the_mean_size": 3.8, "mean_absolute_difference_in_changes_between_members_as_percent_of_their_mean_size": 26.1}}}, {"quantity": "the polarisation that reverses across the cation planes, in μC/cm²", "methods_and_checks": ["DFT, from structures that the learned potential PET-MAD proposed. Each semilocal functional has its own relaxations, and any other method is a single point on those of r²SCAN+rVV10. The nearest checks against measurements follow, for r²SCAN+rVV10. The polarisation by the tetragonal route, against spontaneous ones inferred from Y-doped HfO2 films: 12% off on 3 values (mark 20%). This met our marks. That polarisation, against √3 times the remanent one of (111) HfO2 films with Ce, Y or Zr: 2.1 times as large on 5 values (mark 20%); the changes are 46% off; 2 of 2 go the right way. This missed our marks. A remanent value counts only the part of a film that is polar and switches."], "members": [{"member": "n = 0 (Hf24Zr8O64)", "r²SCAN+rVV10": 67.8, "r²SCAN": 68.9, "PBEsol": 67.3, "LDA": 67.1}, {"member": "n = 1 (Hf23Zr7Sc2O63)", "r²SCAN+rVV10": 67.3, "r²SCAN": 68.2, "PBEsol": 66.9, "LDA": 66.8}, {"member": "n = 2 (Hf21Zr7Sc4O62)", "r²SCAN+rVV10": 72.9, "r²SCAN": 73.1, "PBEsol": 72.6, "LDA": 75.8}], "agreement": {"margin": 0.3, "all methods": {"on_each_member's_sign": {"agree": 3, "disagree": 0}, "on_each_pair's_order": {"agree": 2, "disagree": 0, "too_close_to_tell": 1}}, "r²SCAN against r²SCAN+rVV10": {"on_each_member's_sign": {"agree": 3, "disagree": 0}, "on_each_pair's_order": {"agree": 3, "disagree": 0}, "mean_difference": 0.733, "mean_absolute_difference_as_percent_of_the_mean_size": 1.1, "mean_absolute_difference_in_changes_between_members_as_percent_of_their_mean_size": 16.1}, "PBEsol against r²SCAN+rVV10": {"on_each_member's_sign": {"agree": 3, "disagree": 0}, "on_each_pair's_order": {"agree": 3, "disagree": 0}, "mean_difference": -0.4, "mean_absolute_difference_as_percent_of_the_mean_size": 0.6, "mean_absolute_difference_in_changes_between_members_as_percent_of_their_mean_size": 3.6}, "LDA against r²SCAN+rVV10": {"on_each_member's_sign": {"agree": 3, "disagree": 0}, "on_each_pair's_order": {"agree": 2, "disagree": 0, "too_close_to_tell": 1}, "mean_difference": 0.567, "mean_absolute_difference_as_percent_of_the_mean_size": 2.0, "mean_absolute_difference_in_changes_between_members_as_percent_of_their_mean_size": 64.3}}}]}